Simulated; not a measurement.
{"formula": "LiAlPo2", "space_group": "I-42d", "property": "orbital make-up of the electronic states", "method": {"name": "r²SCAN+rVV10, with Löwdin's projections of the states", "program": "our DFT code", "known_error": "In our tests on 61 crystals, our DFT code and VASP agreed within 0.05 eV on a centre and 1 point on a share nine times in ten, but another choice of orbitals often changes a share by 10 to 60% of itself, and typically moves a centre by 0.1 eV, or by 0.3 for an early metal's d and 0.7 for a metal's p."}, "notes": ["Our DFT code projects the states on free atoms' orbitals, made orthogonal by Löwdin's method, and our own script averages over energy, so counts and shares are approximate.", "A shell's centre is the mean energy of the middle 80% of its filled states, over all its element's atoms, and its marks are the means around their 10% and 90% points. Its count includes its share of the bonds, so a formally empty shell has one too.", "Energies are from the valence-band top, and states are counted down to −17 eV. A shell may have gaps between its marks, so its centre is a mean and needn't be a level. Weight in a distant band can pull a mark far out, and the centre too.", "The shares of the highest filled and the lowest empty state are means over any states that are degenerate with them. Those within 0.3 eV can differ, since a flatter band nearby can outweigh that state.", "These states are calculated without spin–orbit coupling, which would split Po 6p.", "The remaining notes are on the crystal's structure and ground state.", "Nearly all the compounds of Po from which the hull is built are copies of like elements' compounds, so a missing competing phase is likelier than usual.", "Without spin–orbit coupling, the gap in r²SCAN+rVV10 of a compound of Pb, Bi or Po can be far wider than the real one, as it is in PbTe and Bi₂Te₃.", "With spin–orbit coupling a gap in r²SCAN+rVV10 is usually too narrow, so it needn't be nearer the real one than the gap without."], "caution": "Some of these results are doubtful; see the notes after them.", "structure": {"cell": {"a": 6.551, "c": 12.133}, "sites": [["Li", "4a", 0, 0, 0], ["Al", "4b", 0, 0, 0.5], ["Po", "8d", 0.2629, 0.25, 0.125]], "relaxed_in": "r²SCAN+rVV10", "starting_structure": "a guess, made by putting other elements into another crystal's structure, with its cell estimated from like compounds, by learned potentials and a fit to DFT's volumes"}, "values": {"filled_shells": {"Al 3p": {"electrons_per_atom": 1.8, "centre_eV": -3.98, "lower_mark_eV": -12.4, "upper_mark_eV": -1.3}, "Po 6p": {"electrons_per_atom": 4.6, "centre_eV": -1.77, "lower_mark_eV": -4.1, "upper_mark_eV": -0.5}}, "shares_within_0.3_eV_of_the_valence_band_top_percent": {"Po 6p": 95, "Al 3p": 2, "the rest": 3}, "shares_within_0.3_eV_of_the_conduction_band_bottom_percent": {"Po 6p": 25, "Al 3p": 1, "the rest": 74}, "shares_of_the_highest_filled_state_percent": {"Po 6p": 97, "Al 3p": 1, "the rest": 2}, "shares_of_the_lowest_empty_state_percent": {"Po 6p": 19, "the rest": 81}}, "ground_state": {"method": "r²SCAN+rVV10", "program": "our DFT code", "energy_above_hull_meV_per_atom": 0, "magnetic_order": "none"}, "notes_on_the_results": {"notes": ["The rest of the states lies in shells that aren't named, such as most elements' outer s, or in no orbital, as between the atoms. At the conduction-band bottom it is so large that the named shells are a poor description. Most metals' empty p shells aren't projected on, so their neighbours' counts and shares take in part of that weight."]}, "run_times": {"this_property": ["Our DFT code, r²SCAN+rVV10 single point with density of states (8 atoms, 5×5×5 k-mesh, 10×10×10 k-mesh for the density of states): 72 s on 16 vCPUs (Intel Xeon)."]}}